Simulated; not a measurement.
{"formula": "SrGdCuTe2S", "space_group": "Cmcm", "property": "electric field gradients and quadrupole couplings", "method": {"name": "r²SCAN+rVV10", "program": "dft", "known_error": "In our tests on 74 crystals, none a known magnet or with a U, 83 quadrupole couplings lay typically 10% from the measured ones, but small ones can be far off, and in four salts with nearly degenerate d orbitals Fe's Mössbauer splittings were mostly 1.6 to 3 times too large."}, "notes": ["The gradients are for atoms at rest. Vzz is the tensor's principal value of largest size. A coupling is the size of eQVzz/h, for the isotope's tabulated quadrupole moment Q (Stone, IAEA, INDC(NDS)-0833, 2021).", "Spin–orbit coupling is left out, which can move the gradients at and beside Gd and Te. In our tests it moved some heavy elements' by next to nothing, and Bi's in Bi₂Se₃ by over half.", "The gradient at Gd is less sure than the known error says: in our tests on three metals, Gd's was 0.4 to 1.6 times the measured one.", "The gradients are those of the magnetic state, whose order, uneven filling of the orbitals or slight distortion can give a site a gradient or an asymmetry that the structure's symmetry forbids. Where it makes a site's atoms differ, the largest is given. An NQR line leaves out the hyperfine field of that order, which would split it.", "The remaining notes are on the crystal's structure and ground state.", "Without spin–orbit coupling, a narrow gap in r²SCAN+rVV10 of a compound of Sb, Te, Hg or Tl can be too wide as well as too narrow.", "With spin–orbit coupling a gap in r²SCAN+rVV10 is usually too narrow, so it needn't be nearer the real one than the gap without.", "r²SCAN+rVV10 can choose the wrong magnetic order, or give one to a crystal that really has none."], "caution": "Some of these results are doubtful; see the notes after them.", "values": {"sites": {"Sr": {"Vzz_1e21_V_per_m2": -0.65, "asymmetry": 0.93, "isotope": "87Sr", "quadrupole_coupling_size_MHz": 4.81, "highest_NQR_line_MHz": 0.743}, "Gd": {"Vzz_1e21_V_per_m2": -3.71, "asymmetry": 0.43, "isotope": "155Gd", "quadrupole_coupling_size_MHz": 114, "highest_NQR_line_MHz": 58.7}, "Cu": {"Vzz_1e21_V_per_m2": -0.57, "asymmetry": 0.82, "Vzz_axis": "along a", "isotope": "63Cu", "quadrupole_coupling_size_MHz": 3.01, "highest_NQR_line_MHz": 1.66}, "Te": {"Vzz_1e21_V_per_m2": 13.8, "asymmetry": 0.47}, "S": {"Vzz_1e21_V_per_m2": 5.91, "asymmetry": 0.53, "isotope": "33S", "quadrupole_coupling_size_MHz": 9.91, "highest_NQR_line_MHz": 5.18}}}, "structure": {"cell": {"a": 4.206, "b": 14.262, "c": 10.553}, "sites": [["Sr", "4c", 0, 0.2798, 0.25], ["Gd", "4a", 0, 0, 0], ["Cu", "4c", 0, 0.5218, 0.25], ["Te", "8f", 0, 0.3527, 0.5674], ["S", "4c", 0, 0.9357, 0.25]], "relaxed_in": "r²SCAN+rVV10", "starting_structure": "a calculated one from the Open Quantum Materials Database"}, "ground_state": {"method": "r²SCAN+rVV10", "program": "dft", "energy_above_hull_meV_per_atom": 27, "magnetic_order": "antiferromagnetic", "kind_of_order_is_decided_in_this_method": false}, "notes_on_the_results": {"notes": ["By Löwdin's projections, Cu's d orbitals hold 9.80 electrons, and dxy + dx²−y² − (dxz + dyz)/2 − dz² is 0.00, with z along the axis of Vzz. These counts move charge from anions to cations, so they compare only between sites with like neighbours, and to about 0.03 electron. A positive imbalance makes Vzz more positive, but uneven p orbitals, which aren't counted, often outweigh it.", "Where the asymmetry is near 1, Vzz's sign and axis say little.", "The remaining notes are on the crystal's structure and ground state.", "The magnetic order is undecided, since the lowest states are too close to rank with confidence.", "The gap depends on the order: in r²SCAN+rVV10 and on the same k-points, another state, with a net moment of 7.0 μB per formula unit, has a gap that is 0.18 eV narrower."]}, "run_times": {"this_property": ["r²SCAN+rVV10 single point with electric field gradients (12 atoms, 144 k-points, spin-polarised): 2.0 min on 16 vCPUs (Intel Xeon).", "r²SCAN+rVV10 single point (12 atoms, 144 k-points, spin-polarised): 1.9 min on 16 vCPUs (Intel Xeon).", "Together these used 62 vCPU-minutes."]}}